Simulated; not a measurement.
{"title": "SF₆ breaking its S–F bond, on bare monoclinic HfO₂(001)", "sort": "an etchant's dissociation", "process": "chemical etching, by neutral molecules or atoms in a vacuum, with no ions, light or solvent", "equation": "the surface + SF₆(g) → 2 F (each on 2 Hf) + SF₄ (on 1 O), with the surface's O68–Hf85 formed, and Hf85–O93 parted", "notation": "A star marks an atom that is bound to the rest of the solid, a dot a dangling bond, and (g) one molecule or atom in the gas.", "surface": "bare monoclinic HfO₂(001).", "molecules": ["SF₆, sulfur hexafluoride"], "series": [{"series": "A molecule breaks one of its bonds on a bare surface (the surface: bare monoclinic HfO₂(001))", "what_changes": "the etchant", "here": "SF₆"}, {"series": "A molecule breaks one of its bonds on a bare surface (the etchant: SF₆)", "what_changes": "the surface and its site", "here": "bare monoclinic HfO₂(001)"}], "method": {"slab": "The slab was cut from the bulk crystal, with 4 trilayers, of which the lowest is held. Its back is bare and relaxed. For this record DFT relaxed all but the 24 held atoms of the slab's 96 (Hf₃₂O₆₄), in a periodic cell of 10.18 by 10.37 Å at 90° (1.06 nm²) that is 27.5 Å high.", "dft": "Plane-wave PAW DFT, with a cutoff of 570 eV (around which the plane waves fade out), the Γ point alone, Gaussian smearing of 0.01 eV and a dipole correction. Each gas is one molecule in a box, at the same cutoff. Structures were converged on r²SCAN+rVV10's own forces, to 0.03 eV/Å unless a doubt says otherwise, by our optimiser, in which a learned potential only chooses the next point. Each energy is then a single point with a search for lower electronic states, magnetic ones included. The values in HSE06-D3(BJ), rev-vdW-DF2 and RPBE are such single points on r²SCAN+rVV10's structures, and not those methods' own minima or saddles. RPBE has no dispersion term, so can put a state that dispersion binds, as it does a large adsorbed molecule, far too high.", "search": "Paths were searched with the potential PET-MAD (PET-MAD-S 1.6, learned from r²SCAN without spin), with D3(BJ) added. From 9 choices of reacting atoms it relaxed 112 poses with the bonds half made, tried to climb from 16 of them to saddles, and drove the bonds from 10 other starts, and found 4 paths, repeats included. 2 of the lowest paths were then tried in DFT. The record gives one that runs downhill from the gas if there is one, and otherwise the lowest, preferring those without side reactions. Each saddle has a negative curvature in DFT, and was followed down on both sides. A lower path, or another reaction altogether, may exist. Any barrier between the gas and the path's start wasn't searched for in DFT. Beside those counts, a second search from 37 new starts, with another learned potential, offered DFT no further path. The lowest product was sought from poses of the whole gas, and then by 652 relaxations in another learned potential, with the fragments set down at random sites or as in like cases' products. DFT relaxed 4 of the forms that those searches gave. The times that are listed leave out those searches' runs on the potentials.", "zero_point_terms": "They are harmonic, from the vibrations of 15 atoms at and around the reacting bonds, with all the others held.", "warnings": "The optimiser's points go through the program's interface for dynamics, which can warn of a trajectory's energy whenever the search jumps to an unrelated structure. A real change of electronic state at a given structure shows against its single point, and is then listed as a doubt."}, "known_errors": ["This sort of step hasn't been checked against measurements. Where 17 saddles from the same search were set against experiments, mostly for small molecules on silicon and metals, r²SCAN+rVV10's energy from the gas was off by 0.38 eV on average (70% of their mean size), and too low in 16.", "In a random 44 steps with a whole barrier, a harder search from another seed moved that by a mean 0.04 eV (3%), and lowered no highest saddle by over 0.05 eV, but in two it found only a barrier 0.3 or 0.5 eV (5 or 48%) higher. Of eight with a partial or stray path, it lowered one by 1.05 eV (75% of those barriers' mean). Of 11 with no barrier, it gave a saddle in one. ", "Energies are electronic ones, extrapolated to no smearing, with no zero-point, thermal or entropy terms and no spin–orbit coupling. They hold for this slab and coverage, and the slab's size wasn't varied for this case.", "The usual search tries only some starts, at nearby pairs of sites, so for a dissociation it can miss a much easier route, such as an attack from another side or by a farther atom."], "doubts": ["Some of these results are doubtful; see the notes after them."], "reacting_bonds": {"mechanism_searched": "One S–F bond parts. The halves were drawn towards open atoms of the surface, but are free to end anywhere, or to part further.", "site_and_mechanism": "with F drawn to Hf and S to O", "bonds_to_break": ["F98–S97"], "pairs_that_the_search_drew_together": ["Hf81–F98", "O89–S97"]}, "outcome": "One saddle was found on the path. The lowest product found with no other bond of the gas parted is F (on 2 Hf) + SF₅ (on 2 Hf and 1 O).", "values": [{"quantity": "barrier", "definition": "The energy of the saddle less that of the path's start.", "eV": {"r²SCAN+rVV10": 1.09, "HSE06-D3(BJ)": 1.51, "rev-vdW-DF2": 0.85, "RPBE": 0.87}, "agreement": "The slab's 3 methods with dispersion span 0.66 eV, or 61% of r²SCAN+rVV10's value.", "zero_point_term_to_add_eV": {"r²SCAN+rVV10": -0.12}}, {"quantity": "saddle's energy from the gas", "definition": "The energy of the saddle less that of the reactants apart. It's negative where the saddle lies below the gas's level.", "eV": {"r²SCAN+rVV10": 0.64, "HSE06-D3(BJ)": 1.17, "rev-vdW-DF2": 0.61, "RPBE": 1.27}, "agreement": "The slab's 3 methods with dispersion agree on the sign, and span 0.56 eV, or 87% of r²SCAN+rVV10's value. RPBE, without dispersion, has the same sign as r²SCAN+rVV10.", "zero_point_term_to_add_eV": {"r²SCAN+rVV10": -0.1}}, {"quantity": "reverse barrier", "definition": "The energy of the saddle less that of the path's end.", "eV": {"r²SCAN+rVV10": 4.3, "HSE06-D3(BJ)": 4.71, "rev-vdW-DF2": 3.81, "RPBE": 3.48}, "agreement": "The slab's 3 methods with dispersion span 0.90 eV, or 21% of r²SCAN+rVV10's value.", "zero_point_term_to_add_eV": {"r²SCAN+rVV10": -0.1}}, {"quantity": "largest rise", "definition": "Each method's own largest rise from one state to a later one, between the reactants and the products, among the states that it calculated. In r²SCAN+rVV10 it's from the path's start to the saddle.", "eV": {"r²SCAN+rVV10": 1.09, "HSE06-D3(BJ)": 1.51, "rev-vdW-DF2": 0.85, "RPBE": 1.27}, "agreement": "The slab's 3 methods with dispersion span 0.66 eV, or 61% of r²SCAN+rVV10's value.", "zero_point_term_to_add_eV": {"r²SCAN+rVV10": -0.12}}, {"quantity": "adsorption energy", "definition": "The energy of the path's start less that of the reactants apart. It's negative where the gas binds, before it reacts. Only places near the reacting sites were searched.", "eV": {"r²SCAN+rVV10": -0.45, "HSE06-D3(BJ)": -0.34, "rev-vdW-DF2": -0.24, "RPBE": 0.4}, "agreement": "The slab's 3 methods with dispersion agree on the sign, and span 0.21 eV, or 47% of r²SCAN+rVV10's value. RPBE, without dispersion, has the opposite sign to r²SCAN+rVV10.", "zero_point_term_to_add_eV": {"r²SCAN+rVV10": 0.01}}, {"quantity": "reaction energy", "definition": "The energy of the path's end less that of the reactants apart. It's negative where the step releases energy. The product is the minimum in which this path ends, and may not be the lowest.", "eV": {"r²SCAN+rVV10": -3.66, "HSE06-D3(BJ)": -3.54, "rev-vdW-DF2": -3.2, "RPBE": -2.21}, "agreement": "The slab's 3 methods with dispersion agree on the sign, and span 0.46 eV, or 13% of r²SCAN+rVV10's value. RPBE, without dispersion, has the same sign as r²SCAN+rVV10.", "zero_point_term_to_add_eV": {"r²SCAN+rVV10": 0.0}}, {"quantity": "reaction energy to the lowest product found, with no further reaction", "definition": "The energy of the same bond's splitting, to the lowest product of a separate search over sites and conformers, which a learned potential proposed and DFT relaxed. No path to that product was calculated. This case's series take this value. In it S97 is bonded to O92, F100, F102, F103, F101, F99 and Hf84; F98 is bonded to Hf85 and Hf82. The lowest product also has Hf87–O92 formed, and Hf85–O92 parted, which its energy includes. The path's own product is lower, but has reacted further.", "eV": {"r²SCAN+rVV10": -3.43, "HSE06-D3(BJ)": -3.24, "rev-vdW-DF2": -2.87, "RPBE": -1.58}, "agreement": "The slab's 3 methods with dispersion agree on the sign, and span 0.56 eV, or 16% of r²SCAN+rVV10's value. RPBE, without dispersion, has the same sign as r²SCAN+rVV10."}], "rate_constants": {"about": "log₁₀ of rates in s⁻¹ over one saddle at one site, by harmonic transition-state theory. Each takes its method's energies, and r²SCAN+rVV10's quantum vibrations of the atoms that the zero-point terms cover, with those under 50 cm⁻¹ raised to that. The spread is that of the methods with dispersion. It isn't the whole error, since tunnelling, other paths, anharmonic motion and the other atoms' entropy are left out. None is given where a barrier is too low for the theory, or from a molecule that the method binds by under 3kT. They haven't been checked against measurements, and aren't rates of growth or etching.", "tables": [{"of": "From the gas over the saddle. It's for a free site and an ideal gas at 1 Torr, and holds while adsorbed molecules mostly desorb again. None is given where they would mostly fill the site.", "rates": [{"celsius": 25, "log10_per_second": {"r²SCAN+rVV10": -7.3, "HSE06-D3(BJ)": -16.4, "rev-vdW-DF2": -6.9, "RPBE": -18.1}, "spread_in_decades": 9.5}, {"celsius": 250, "log10_per_second": {"r²SCAN+rVV10": -2.7, "HSE06-D3(BJ)": -7.8, "rev-vdW-DF2": -2.4, "RPBE": -8.8}, "spread_in_decades": 5.4}, {"celsius": 600, "log10_per_second": {"r²SCAN+rVV10": 0.1, "HSE06-D3(BJ)": -3.0, "rev-vdW-DF2": 0.2, "RPBE": -3.6}, "spread_in_decades": 3.2}]}, {"of": "From the path's start over the saddle. The molecule can desorb instead, so this doesn't rank gases by how readily they react.", "rates": [{"celsius": 25, "log10_per_second": {"r²SCAN+rVV10": -3.6, "HSE06-D3(BJ)": -10.7, "rev-vdW-DF2": 0.5, "RPBE": null}, "spread_in_decades": 11.2}, {"celsius": 250, "log10_per_second": {"r²SCAN+rVV10": 3.9, "HSE06-D3(BJ)": -0.2, "rev-vdW-DF2": 6.2, "RPBE": null}, "spread_in_decades": 6.4}, {"celsius": 600, "log10_per_second": {"r²SCAN+rVV10": 8.0, "HSE06-D3(BJ)": 5.5, "rev-vdW-DF2": null, "RPBE": null}}]}, {"of": "Backwards from the path's end over the saddle.", "rates": [{"celsius": 25, "log10_per_second": {"r²SCAN+rVV10": -58.2, "HSE06-D3(BJ)": -65.1, "rev-vdW-DF2": -49.9, "RPBE": -44.3}, "spread_in_decades": 15.2}, {"celsius": 250, "log10_per_second": {"r²SCAN+rVV10": -27.4, "HSE06-D3(BJ)": -31.4, "rev-vdW-DF2": -22.7, "RPBE": -19.5}, "spread_in_decades": 8.7}, {"celsius": 600, "log10_per_second": {"r²SCAN+rVV10": -11.0, "HSE06-D3(BJ)": -13.4, "rev-vdW-DF2": -8.2, "RPBE": -6.3}, "spread_in_decades": 5.2}]}]}, "states": {"about": "All of these are r²SCAN+rVV10's, unless a key names another method. An atom's number is its place in the cell, and a bonded neighbour is any atom within about 1.3 times the sum of the covalent radii, which at a saddle can be a mere contact. Energies count from the surface before the step, with any arriving gas far away. An imaginary wavenumber is from DFT's curvature along a direction that the optimiser's model gave, so its size is a lower limit. Stiff vibrations are the harmonic ones above 1300 cm⁻¹, of the atoms around the reacting bonds alone. Atoms' moments are Hirshfeld's. A slab's gap and edges are those of the whole thin slab at its k-points, surface states and underside included, so they aren't the material's own. Where a molecule has no bound empty level, its LUMO is a state of its box. The dipole is the whole cell's, and is positive where its positive end is on top.", "in_order": [{"state": "the surface before the step", "is": "a minimum", "bonded_neighbours_Å": {"Hf81": "O89 1.99, O79 2.01, O93 2.05, O73 2.11, O65 2.19, O69 2.52", "O89": "Hf81 1.99, Hf88 2.08"}, "bader_charges_e": {"Hf81": 2.67, "O89": -1.32}, "gap_eV": {"r²SCAN+rVV10": 4.24, "HSE06-D3(BJ)": 5.33}, "band_edges_from_the_vacuum_eV": {"r²SCAN+rVV10": {"highest_filled": -7.39, "lowest_empty": -3.15}, "HSE06-D3(BJ)": {"highest_filled": -8.09, "lowest_empty": -2.75}}, "dipole_e_Å": 0.0}, {"state": "the arriving gas", "is": "a molecule of SF₆", "lengths_Å": {"F98–S97": 1.57}, "bonded_neighbours_Å": {"S97": "F99 1.57, F103 1.57, F101 1.57, F102 1.57, F98 1.57, F100 1.57", "F98": "S97 1.57"}, "bader_charges_e": {"S97": 4.15, "F98": -0.69}, "homo_lumo_gap_eV": {"r²SCAN+rVV10": 8.23, "HSE06-D3(BJ)": 10.01}}, {"state": "the path's start", "is": "a minimum", "energy_eV": -0.45, "lengths_Å": {"F98–S97": 1.64, "Hf81–F98": 2.81, "O89–S97": 3.95}, "bonded_neighbours_Å": {"Hf81": "O89 2.00, O79 2.01, O93 2.06, O73 2.11, O65 2.18, O69 2.52", "O89": "Hf81 2.00, Hf88 2.07", "S97": "F101 1.56, F103 1.56, F102 1.56, F100 1.56, F99 1.57, F98 1.64", "F98": "S97 1.64, Hf86 2.47"}, "bader_charges_e": {"Hf81": 2.69, "O89": -1.32, "S97": 4.14, "F98": -0.72, "sum over the atoms from the gas": -0.02}, "gap_eV": {"r²SCAN+rVV10": 3.6, "HSE06-D3(BJ)": 4.82}, "dipole_e_Å": 0.35, "other_bonds_since_the_reactants": "Hf86–F98 formed"}, {"state": "the saddle", "is": "a saddle", "energy_eV": 0.64, "lengths_Å": {"F98–S97": 2.27, "Hf81–F98": 2.22, "O89–S97": 4.24}, "imaginary_wavenumber_per_cm": 229, "bonded_neighbours_Å": {"Hf81": "O79 2.03, O93 2.04, O73 2.13, O89 2.14, O65 2.23, O69 2.36, F98 2.22", "O89": "Hf88 2.13, Hf81 2.14", "S97": "F103 1.54, F102 1.59, F101 1.59, F100 1.59, F99 1.61", "F98": "Hf86 2.22, Hf81 2.22"}, "bader_charges_e": {"Hf81": 2.74, "O89": -1.02, "S97": 3.52, "F98": -0.72, "sum over the atoms from the gas": -0.48}, "moments_muB": {"cell": 0.0, "O89": 0.51, "S97": -0.27}, "gap_eV": {"r²SCAN+rVV10": 0.25, "HSE06-D3(BJ)": 0.6}, "dipole_e_Å": 0.28, "other_bonds_since_the_reactants": "Hf86–F98 formed"}, {"state": "the path's end", "is": "a minimum", "energy_eV": -3.66, "lengths_Å": {"F98–S97": 3.01, "Hf81–F98": 2.14, "O89–S97": 3.91}, "stiff_vibrations_per_cm": [1301], "bonded_neighbours_Å": {"Hf81": "O89 1.97, O79 2.05, O65 2.08, O73 2.13, O93 2.31, O69 2.39, F98 2.14", "O89": "Hf88 1.95, Hf81 1.97", "S97": "O93 1.43, F103 1.53, F99 1.54, F101 1.59, F100 1.60", "F98": "Hf81 2.14, Hf86 2.14"}, "bader_charges_e": {"Hf81": 2.73, "O89": -1.27, "S97": 4.11, "F98": -0.78, "sum over the atoms from the gas": -0.17}, "gap_eV": {"r²SCAN+rVV10": 3.94, "HSE06-D3(BJ)": 5.16}, "dipole_e_Å": 0.31, "other_bonds_since_the_reactants": "O68–Hf85, Hf82–F102, Hf85–F102, Hf86–F98 and O93–S97 formed, and O69–Hf85, Hf85–O93 and S97–F102 parted"}]}, "structures": {"about": "Positions in Å of the reacting groups and the atoms that hold them, with the vacuum along +z. The minima and saddles are r²SCAN+rVV10's. The slab is periodic in its plane, so two bonded atoms may be printed a cell apart.", "the path's start": "O65 0.82 3.60 12.97; O69 2.85 1.23 13.34; O73 3.15 3.90 13.96; O79 0.14 1.53 14.28; Hf81 1.58 2.80 14.85; Hf82 1.57 -2.37 14.84; Hf85 3.97 0.24 15.03; Hf86 3.96 5.44 15.07; Hf88 -1.13 5.43 15.04; O89 0.36 4.15 15.68; O93 2.71 1.45 15.94; S97 3.09 4.12 18.54; F98 2.98 4.11 16.90; F99 4.19 5.23 18.42; F100 4.19 3.02 18.44; F101 1.99 5.22 18.58; F102 1.99 3.01 18.58; F103 3.20 4.13 20.10", "the saddle": "O65 0.86 3.59 12.97; O69 2.82 1.27 13.35; O73 3.22 3.88 13.82; O79 0.15 1.58 14.33; Hf81 1.74 2.75 14.84; Hf82 1.56 -2.35 14.84; Hf85 4.01 0.19 15.02; Hf86 3.90 5.40 15.08; Hf88 -1.23 5.50 15.02; O89 0.26 4.09 15.61; O93 2.73 1.34 15.94; S97 3.32 3.87 18.53; F98 2.69 4.06 16.36; F99 4.35 5.06 18.23; F100 4.43 2.80 18.14; F101 2.17 4.94 18.78; F102 2.25 2.70 18.67; F103 3.70 3.82 20.03", "the path's end": "O65 0.72 3.75 13.01; O69 2.71 1.31 13.41; O73 3.15 3.91 13.70; O79 0.08 1.60 14.29; Hf81 1.57 2.94 14.73; Hf82 1.62 -2.16 14.95; Hf85 4.65 -0.40 14.80; Hf86 3.88 5.39 15.04; Hf88 -0.97 5.37 14.92; O89 0.32 4.12 15.69; O93 1.68 1.56 16.57; S97 2.20 1.50 17.91; F98 2.88 3.85 16.15; F99 2.48 2.74 18.78; F100 3.74 1.55 17.51; F101 0.77 1.45 18.61; F102 3.11 -0.72 16.09; F103 2.51 0.18 18.61"}, "notes_on_the_results": {"doubts": ["By the path's end, S97–F102 parted too. The search didn't ask for that, and the energies include it."]}, "run_times": ["search for the step's paths with the learned potential PET-MAD and D3(BJ) (103 atoms): 4,211 s on 16 vCPUs (AMD EPYC).", "starts for a second search with the learned potential PET-MAD and D3(BJ) (103 atoms): 566 s on 8 vCPUs (AMD EPYC).", "searches for saddles and their ends with a learned potential, and not DFT (103 atoms): 61 s on one shared H100.", "r²SCAN+rVV10 relaxation, with the learned potential PET-MAD choosing the steps, 8 runs (96 to 103 atoms): 41 to 284 s each on 16 vCPUs (AMD EPYC, AMD EPYC 9755, Intel Xeon, Intel Xeon 6975P-C, Intel Xeon Platinum 8488C).", "r²SCAN+rVV10 single point, with a search for lower electronic states, 14 runs (96 to 103 atoms): 80 to 320 s each on 16 vCPUs (AMD EPYC, AMD EPYC 9755, Intel Xeon, Intel Xeon 6975P-C).", "r²SCAN+rVV10 relaxation of a molecule in the DFT code, with the learned potential PET-MAD choosing the steps (7 atoms): 19 s on 8 vCPUs (AMD EPYC).", "r²SCAN+rVV10 single point of a molecule in the DFT code, with a search for lower electronic states (7 atoms): 17 s on 8 vCPUs (AMD EPYC).", "r²SCAN+rVV10 search for saddles and their ends in the DFT code, with the learned potential PET-MAD choosing the steps, 2 runs (103 atoms): 1,288 to 18,984 s each on 16 vCPUs (AMD EPYC, Intel Xeon).", "rev-vdW-DF2 single point, with a search for lower electronic states, 2 runs (96 to 103 atoms): 67 to 91 s each on 16 vCPUs (AMD EPYC 9755, Intel Xeon).", "RPBE single point, with a search for lower electronic states, 2 runs (96 to 103 atoms): 38 to 63 s each on 16 vCPUs (AMD EPYC, AMD EPYC 9755).", "HSE06-D3(BJ) single point, with a search for lower electronic states (103 atoms): 22 s on one H100.", "ωB97M-V single point, with a search for lower electronic states (103 atoms): 42 s on one H100.", "rev-vdW-DF2 single point of a molecule in the DFT code, with a search for lower electronic states (7 atoms): 13 s on 8 vCPUs (AMD EPYC).", "RPBE single point of a molecule in the DFT code, with a search for lower electronic states (7 atoms): 8 s on 8 vCPUs (AMD EPYC).", "HSE06-D3(BJ) single point of a molecule in the DFT code, with a search for lower electronic states (7 atoms): 31 s on 8 vCPUs (AMD EPYC).", "HSE06-D3(BJ) single point, with a search for lower electronic states (96 atoms): 16 s on one H200.", "rev-vdW-DF2 single points on 3 structures in the DFT code, with a search for lower electronic states (103 atoms): 610 s on 16 vCPUs (AMD EPYC 9755).", "RPBE single points on 3 structures in the DFT code, with a search for lower electronic states (103 atoms): 471 s on 16 vCPUs (Intel Xeon).", "HSE06-D3(BJ) single points on 3 structures in the DFT code, with a search for lower electronic states (103 atoms): 2,828 s on 16 vCPUs (AMD EPYC 9755).", "r²SCAN+rVV10 force constants by finite differences in the DFT code, 4 runs (96 to 103 atoms): 535 to 4,078 s each on 16 vCPUs (AMD EPYC, AMD EPYC 9755).", "r²SCAN+rVV10 force constants by finite differences in the DFT code (7 atoms): 94 s on 8 vCPUs (AMD EPYC)."]}